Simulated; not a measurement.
{"formula": "Y2Ge2O7", "space_group": "Fd-3m", "property": "lattice thermal conductivity", "of": {"temperature_K": 300}, "method": {"name": "the phonons' Boltzmann equation with three-phonon, four-phonon and isotope scattering, and wave-like tunnelling between branches, on forces from r²SCAN", "program": "The DFT code, phono3py 4.13 and FourPhonon 1.3, with our own scripts for the force constants", "known_error": "In our test of r²SCAN near 300 K on 44 crystals that are bonded in three dimensions, it lay typically 13% above single crystals' measured values and 50% above polycrystals', and one in ten was off by a factor of 2."}, "notes": ["The crystal is taken as perfectly ordered, and any mixing of its elements on one kind of site, as in a solid solution, would usually lower the conductivity, and greatly if their masses differ widely.", "The conductivity is a mean over directions, for the perfect lattice as it is at 0 K, whether or not that survives to this temperature.", "The force constants were fitted to the forces in 32 randomly displaced supercells, with Born charges found by perturbation theory with r²SCAN.", "The strongest bonds set the cubic forces' share, which says little of a loosely held atom.", "The carriers' medians are weighted by the heat that each mode carries, and that of the free path needn't be the product of the other two. These medians follow whichever modes still carry the heat, so more scattering can raise them.", "Branches are counted from the lowest at each wavevector.", "The phonons' mesh has 343 wavevectors, and a listed mode's share of the heat is that of all its equivalent wavevectors together. The modes nearest Γ also stand for the longer waves that the mesh misses, so their shares, and those of the lowest frequencies, depend on the mesh.", "Tunnelling between branches is in the conductivity, and is left out of the shares of the heat and of the medians.", "The grains' walls are taken to scatter every phonon.", "Wavevectors q are in the reciprocal axes of the conventional cell.", "The remaining notes are on the crystal's structure and ground state.", "The gap in r²SCAN is typically 20 to 30% too narrow, by our tests."], "structure": {"origin_choice": 2, "cell": {"a": 9.915}, "sites": [["Y", "16c", 0, 0, 0], ["Ge", "16d", 0.5, 0.5, 0.5], ["O", "8a", 0.125, 0.125, 0.125], ["O", "48f", 0.4236, 0.125, 0.125]], "relaxed_in": "r²SCAN", "starting_structure": "a calculated one from the Materials Project"}, "values": {"conductivity_W_per_m_K": 7.7, "isotopically_pure_conductivity_W_per_m_K": 7.7, "conductivity_in_100_nm_grains_W_per_m_K": 4.5, "frequency_below_which_heat_is_carried_in_100_nm_grains_cm-1": {"50%": 105, "90%": 331}, "percent_of_heat_by_the_lowest_three_branches_in_100_nm_grains": 49, "lattice_thermal_diffusivity_mm2_per_s": 2.8, "isochoric_heat_capacity_MJ_per_m3_K": 2.77, "heat_carriers": {"median_free_path_nm": 60, "median_speed_km_per_s": 4.3, "median_lifetime_ps": 15, "percent_of_heat_capacity_that_carries_half_the_heat": 0.32}, "frequency_below_which_heat_is_carried_cm-1": {"50%": 72, "90%": 241}, "percent_of_heat_by_frequency_cm-1": {"0 to 50": 22, "50 to 100": 45, "100 to 150": 14, "150 to 200": 5, "200 to 250": 5, "250 to 300": 2, "300 to 350": 2, "over 350": 4}, "percent_of_heat_by_branch": {"1": 19, "2": 23, "3": 26, "4": 1, "5": 1, "6": 10, "7 to 66": 21}, "modes_that_carry_the_most_heat": [{"branch": 3, "at": "q = (2/7, 0, 0)", "equivalent_wavevectors": 6, "frequency_cm-1": 77, "speed_km_per_s": 7.7, "lifetime_ps": 36, "percent_of_heat": 15.0}, {"branch": 3, "at": "q = (1/7, 1/7, 1/7)", "equivalent_wavevectors": 8, "frequency_cm-1": 66, "speed_km_per_s": 7.7, "lifetime_ps": 17, "percent_of_heat": 9.9}, {"branch": 2, "at": "q = (1/7, 1/7, 1/7)", "equivalent_wavevectors": 8, "frequency_cm-1": 38, "speed_km_per_s": 4.4, "lifetime_ps": 47, "percent_of_heat": 9.0}, {"branch": 1, "at": "q = (1/7, 1/7, 1/7)", "equivalent_wavevectors": 8, "frequency_cm-1": 38, "speed_km_per_s": 4.4, "lifetime_ps": 47, "percent_of_heat": 9.0}, {"branch": 6, "at": "q = (3/7, 1/7, 1/7)", "equivalent_wavevectors": 24, "frequency_cm-1": 122, "speed_km_per_s": 6.8, "lifetime_ps": 4.9, "percent_of_heat": 4.7}, {"branch": 2, "at": "q = (2/7, 2/7, 0)", "equivalent_wavevectors": 12, "frequency_cm-1": 61, "speed_km_per_s": 3.9, "lifetime_ps": 26, "percent_of_heat": 4.7}, {"branch": 6, "at": "q = (2/7, 2/7, 0)", "equivalent_wavevectors": 12, "frequency_cm-1": 105, "speed_km_per_s": 7.0, "lifetime_ps": 6.0, "percent_of_heat": 3.4}, {"branch": 2, "at": "q = (3/7, 1/7, 1/7)", "equivalent_wavevectors": 24, "frequency_cm-1": 70, "speed_km_per_s": 3.9, "lifetime_ps": 11, "percent_of_heat": 3.4}], "heat_capacity_weighted_anharmonic_linewidth_percent_of_frequency": 2.3, "cubic_forces_at_classical_thermal_displacements_percent_of_harmonic": 12, "four_phonon_percent_of_heat_carrying_phonons_scattering": 8, "tunnelling_percent_of_conductivity": 8}, "ground_state": {"method": "r²SCAN", "program": "dft", "energy_above_hull_meV_per_atom": 0, "magnetic_order": "none"}, "notes_on_the_results": {"notes": ["The conductivity would be 8% higher without four-phonon scattering, and unchanged in the relaxation-time approximation.", "Our own correction for the longest sound waves, which phono3py's mesh samples poorly, gives 20% of the conductivity.", "Tunnelling isn't calculated again for the mean values without four-phonon scattering, with one isotope of each element and in grains, but is held at 0.58 W/(m K).", "By the fitted force constants, the lowest optical mode at Γ is 84 cm⁻¹, with 99% of its kinetic energy on Y; and the lowest mode of the waves that double the cell, at L, is 86 cm⁻¹, moving the atoms mostly across the wavevector, with 100% of its kinetic energy on Y.", "A separate calculation of its harmonic spectrum, by frozen waves, found no imaginary mode at its own wavevectors."]}, "run_times": {"this_property": ["Drawing of randomly displaced supercells: 1 s on 4 vCPUs (AMD EPYC).", "r²SCAN single point, 24 runs: from 8 s (110 atoms, 2 k-points) to 41 s (110 atoms, 2×2×2 k-mesh) on 16 vCPUs (AMD EPYC), summing to 5.9 min.", "r²SCAN single point, 12 runs: from 19 s (88 atoms, 2 k-points) to 26 s (66 atoms, 4 k-points) on 4 vCPUs (AMD EPYC), summing to 4.5 min.", "r²SCAN DFPT permittivity and Born charges with their ground state (22 atoms, 4×4×4 k-mesh, further k-points of its own for the field's response): 17 s on 4 vCPUs (AMD EPYC 9R45).", "phono3py and FourPhonon, phonon Boltzmann transport with three-phonon scattering and randomly sampled four-phonon processes, after a fit of force constants to given forces (22 atoms, 343 three-phonon q-points): 80 s on 16 vCPUs (AMD EPYC).", "Together these used 2.2 vCPU-hours."]}}